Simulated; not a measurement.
{"formula": "CaBi2ZrO6", "space_group": "R3", "property": "refractive index and optical absorption", "method": {"name": "r²SCAN with spin–orbit coupling, by independent particles, with the shift that would give HSE06's gap without the coupling, and without excitons, local fields or phonons", "program": "dft", "known_error": "In our tests it missed 15 measured gaps of compounds of Tl, Pb or Bi by 0.4 eV on average, mostly too low, and eight refractive indices were 4% too high."}, "notes": ["Each transition is smeared by 0.1 eV, which limits how well an onset is placed.", "The remaining notes are on the crystal's structure and ground state.", "With spin–orbit coupling a gap in r²SCAN is usually too narrow, so it needn't be nearer the real one than the gap without."], "values": {"refractive_index_at_long_wavelengths": 2.27, "electronic_permittivity": 5.14, "refractive_index_at_589_nm": 2.37, "refractive_index_at_589_nm_by_polarisation": {"across c": 2.39, "along c": 2.31}, "birefringence_at_long_wavelengths": 0.064, "birefringence_at_589_nm": 0.083, "abbe_number": 16, "onset_of_direct_absorption_at_1_per_μm_eV": 3.78, "onset_above_band_gap_eV": 0.06, "onset_of_direct_absorption_at_10_per_μm_eV": 3.86, "direct_absorption_at_589_nm_per_μm": 0, "efficiency_of_an_ideal_solar_cell_0.5_μm_thick_by_direct_absorption_percent": 0.3}, "structure": {"cell": {"a": 5.932, "c": 14.879}, "sites": [["Ca", "3a", 0, 0, 0], ["Bi", "3a", 0, 0, 0.2172], ["Bi", "3a", 0, 0, 0.714], ["Zr", "3a", 0, 0, 0.5042], ["O", "9b", 0.0148, 0.4199, 0.7804], ["O", "9b", 0.0271, 0.7503, 0.6087]], "relaxed_in": "r²SCAN", "starting_structure": "a calculated one from the Alexandria database"}, "ground_state": {"method": "r²SCAN", "program": "dft", "energy_above_hull_meV_per_atom": 46, "magnetic_order": "none"}, "notes_on_the_results": {"notes": ["Every transition is moved up by 0.69 eV, which without the coupling would make the least direct gap 4.40 eV, as in HSE06. The coupling narrows r²SCAN's least direct gap by 0.62 eV, to 3.09 eV, which the shift makes 3.78 eV. It narrows r²SCAN's band gap by 0.58 eV, and the same change turns the 4.30 eV in HSE06 into 3.72 eV.", "Up to 11 eV, the mean ε₂, smoothed, has peaks of 4.0 at 4.5 eV, 7.1 at 5.9 eV and 6.5 at 7.2 eV.", "Without the coupling, by the same functional and shift, absorption would reach 1 per μm at 4.40 eV, which is 0.10 eV above its band gap of 4.30 eV; the index at 589 nm would be 2.30; the Abbe number would be 21.3; a film's efficiency would be 0.0%.", "The remaining notes are on the crystal's structure and ground state.", "Without spin–orbit coupling, a wide gap in r²SCAN of an oxide of Bi is typically within about 10% of the measured edge of absorption."]}, "run_times": {"this_property": ["r²SCAN single point (10 atoms, 4×4×4 k-mesh): 8 s on 4 vCPUs (AMD EPYC).", "HSE06 single point with band energies (10 atoms, 50 k-points, bands at 3 k-points): 22 s on 16 vCPUs (AMD EPYC).", "r²SCAN+SOC single point with band energies (10 atoms, 4×4×4 k-mesh, with a search for the band edges over many further k-points): 8 s on 16 vCPUs (AMD EPYC).", "r²SCAN+SOC single point with independent-particle optics (10 atoms, 98 k-points, 6,272-point k-mesh for the optics, 86 empty bands): 16 min on 32 vCPUs (AMD EPYC).", "r²SCAN single point with independent-particle optics (10 atoms, 98 k-points, 6,272-point k-mesh for the optics, 43 empty bands): 4.1 min on 16 vCPUs (AMD EPYC).", "r²SCAN single point with independent-particle optics (10 atoms, 5×5×5 k-mesh, 43 empty bands): 4.4 min on 4 vCPUs (AMD EPYC).", "Together these used 10 vCPU-hours."]}}